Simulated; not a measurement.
{"subject": "Diffusion of As along the Σ5 (210)[001] symmetric tilt boundary of Mo (bcc)", "series": ["Solutes and the host's own atoms diffusing along the Σ5 (210)[001] symmetric tilt boundary of Mo (bcc), in which the moving element changes", "Diffusion of As along grain boundaries of Mo (bcc), in which the boundary changes", "Diffusion of As along the Σ5 (210)[001] symmetric tilt boundary of metals, in which the host changes"], "method": "Plane-wave PAW r²SCAN, at a cutoff of 450 eV, with no spin–orbit coupling, zero-point energy, tunnelling or entropy. The periodic cell has 146 sites and one defect, 7.0 Å from its images. Its size is fixed, as are the atoms at its second boundary, 13.1 Å away. The perfect crystal's cell has 128 sites, and meshes that are about as dense. A learned potential proposed the defect's forms and the hops between them, some of several atoms at once, within about 4.5 Å of the boundary. An optimiser of ours then relaxed on r²SCAN's forces the forms that might be lowest, and the forms and saddles of the lowest routes, aiming at 0.03 eV/Å, on 4 k-points and with a Gaussian smearing of 0.25 eV. Those runs had no spin. It passed by those of the host's hops that the potential, corrected by the case's DFT results, put about 0.3 eV or more under their route's top. For some lesser hop it found only a path that stays under the route's top, and no saddle. Hops in which atoms pass from site to site in a ring round the cell were left out. Each relaxed hop was traced from end to end, in steps that move no atom by more than about 1 Å, so a short one may have no points but its ends and its top. No frequencies were calculated. Each energy is a single point on 24 k-points, with a search for lower electronic states, extrapolated from a smearing of 0.15 eV. There the program solves a few k-points and interpolates to the rest, and the search's trials take a coarser mesh. The other methods are such single points on r²SCAN's deciding structures, on 24 k-points, scaled to their own volume of Mo: PBEsol (300 eV, lengths × 0.9932) and RPBE (300 eV, lengths × 1.008). Lengths, charges and moments are r²SCAN's. A route is a chain of hops that carries As on without end, at least partly along the named direction, and its migration barrier is its highest point over that defect's lowest form. A guest and its vacancy or extra atom travel together, within about half the cell's width, so routes on which they part are left out. Each activation energy counts from the lowest state in its own cell, so where the boundary binds the mover it can have a higher one than the crystal and still carry more. An activation energy adds the cost of forming that defect from the lowest state of As in the same cell, with the host's atoms taken from or given to the perfect crystal.", "known_errors": "In random cases without a gap, a second search, twice as hard and on another potential, changed the easiest direction's value by 0.03 eV on average (2% of the mean value), and by over 0.1 eV in 4 of 32, and the other direction's by 0.02 eV on average (1% of the mean value), and by over 0.1 eV in 3 of 32. In tests, mostly of metals' grain boundaries, a new search in a cell of about twice the area changed the easiest direction's value by 0.15 eV on average (8% of the mean value), and by over 0.1 eV in 7 of 12, and the other direction's by 0.13 eV on average (6% of the mean value), and by over 0.1 eV in 3 of 11. One ordered boundary or interface at 0 K isn't a real one, which is more disordered and has many routes.", "lab_check": "This sort missed its lab check, of activation energies in metals. Differences between guests in one metal were off by 0.41 eV, or 148% of their measured size. Differences between metals' self-diffusion were off by 0.50 eV, or 54% of their measured size. Most guests' measurements are of the triple product, which includes segregation, and were compared with the route's top over the guest in the perfect crystal. The median of three of our higher-energy boundaries stood for a polycrystal. Each was taken in its easiest direction, though a real polycrystal needs the harder ones too.", "clean_boundary": {"method": "r²SCAN", "crystal": "bcc", "sigma": 5, "disorientation_deg": 36.87, "energy_J_m2": 2.16, "excess_volume_A": 0.24, "work_of_separation_J_m2": 4.6, "roomiest_hole_radius_A": 2.07, "roomiest_hole_radius_in_the_bulk_A": 1.76, "repeat_in_coincidence_cells": 4, "found_by": "A search of 8,089 trials on interatomic potentials, ranked by the learned PET-MAD, varied the grains' slide, the boundary's number of atoms and its repeat, at the crystal's composition. r²SCAN relaxed the lowest candidates, and this is the lowest of those that ended soundly, or the simplest that ties with it. Another form lies within 3% of its energy."}, "doubts": ["Some of these results are doubtful; see the notes after them."], "in_the_perfect_crystal": [{"defect": "As on a site", "searched": {"PET-MAD": {"starts": 5, "forms": 1}, "r²SCAN": {"forms": 1}}, "forms": [{"form": "A", "As": {"neighbours_A": {"Mo": [2.74, 2.75, 2.75, 2.75, 2.75, 2.75, 2.75, 2.75, 3.14, 3.14, 3.14, 3.14, 3.14, 3.15]}, "next_atom_beyond_those_A": 4.46, "Voronoi_volume_A3": 15.9, "from_the_nearest_Mo_site_A": 0.0, "Bader_charge_e": -0.84}, "over_the_lowest_form_eV": {"r²SCAN": 0.0}}], "lowest_form_over_the_lowest_state_of_As_here_eV": {"r²SCAN": 0.0, "PBEsol": 0.0, "RPBE": 0.0}}, {"defect": "As in place of Mo, with one Mo vacancy", "searched": {"PET-MAD": {"starts": 25, "forms": 5, "paths": 11}, "r²SCAN": {"forms": 2, "paths": 2}}, "forms": [{"form": "A", "As": {"neighbours_A": {"Mo": [2.68, 2.68, 2.68, 2.83, 2.83, 2.83, 2.95, 2.98, 2.98, 2.98, 3.29, 3.29, 3.29]}, "next_atom_beyond_those_A": 4.25, "Voronoi_volume_A3": 17.8, "from_the_nearest_Mo_site_A": 0.25, "Bader_charge_e": -0.81}, "emptiest_Mo_site_before_it_was_emptied": {"neighbours_A": {"Mo": [2.73, 2.73, 2.73, 2.73, 2.73, 2.73, 2.73, 2.73, 3.15, 3.15, 3.15, 3.15, 3.15, 3.15]}, "next_atom_beyond_those_A": 4.46, "Voronoi_volume_A3": 15.6}, "nearest_atom_to_that_site_now_A": 2.48, "As_to_that_A": 2.48, "over_the_lowest_form_eV": {"r²SCAN": 0.0}}, {"form": "B", "As": {"neighbours_A": {"Mo": [2.71, 2.71, 2.71, 2.71, 2.78, 2.78, 2.78, 2.78, 3.13, 3.13, 3.13, 3.13, 3.22]}, "next_atom_beyond_those_A": 4.39, "Voronoi_volume_A3": 16.2, "from_the_nearest_Mo_site_A": 0.07, "Bader_charge_e": -0.89}, "emptiest_Mo_site_before_it_was_emptied": {"neighbours_A": {"Mo": [2.73, 2.73, 2.73, 2.73, 2.73, 2.73, 2.73, 2.73, 3.15, 3.15, 3.15, 3.15, 3.15, 3.15]}, "next_atom_beyond_those_A": 4.46, "Voronoi_volume_A3": 15.6}, "nearest_atom_to_that_site_now_A": 2.7, "As_to_that_A": 3.08, "over_the_lowest_form_eV": {"r²SCAN": 0.33}}], "lowest_form_over_the_lowest_state_of_As_here_eV": {"r²SCAN": 2.51, "PBEsol": 2.51, "RPBE": 2.27}, "main_hops": [{"hop": 1, "between_forms": ["A", "A"], "atoms_that_move_A": [["As", 2.24]], "As_at_the_top": {"neighbours_A": {"Mo": [2.63, 2.63, 2.63, 2.63, 2.63, 2.63]}, "next_atom_beyond_those_A": 3.43, "Voronoi_volume_A3": 19.2, "Bader_charge_e": -0.67}, "top_over_its_two_ends_eV": {"r²SCAN": [0.37, 0.37]}, "top_over_the_lowest_form_eV": {"r²SCAN": 0.37}}, {"hop": 2, "between_forms": ["A", "B"], "atoms_that_move_A": [["Mo", 2.71]], "Mo_at_the_top": {"neighbours_A": {"As": [2.65], "Mo": [2.66, 2.66, 2.67, 2.69, 2.69]}, "next_atom_beyond_those_A": 3.27, "Voronoi_volume_A3": 19.3, "Bader_charge_e": 0.2}, "top_over_its_two_ends_eV": {"r²SCAN": [1.57, 1.25]}, "top_over_the_lowest_form_eV": {"r²SCAN": 1.57}}], "lowest_route_in_any_direction": {"hops_in_a_repeat": 5, "repeat_A": 2.74, "highest_hop": 2, "migration_barrier_eV": {"r²SCAN": 1.57, "PBEsol": 1.42, "RPBE": 1.38}}}, {"defect": "As as an interstitial, or on a site beside an interstitial Mo atom", "not_calculated": "The learned potential put this defect's forms, and any routes that it found, over 1 eV above another's."}], "at_the_boundary": [{"defect": "As on a site", "searched": {"PET-MAD": {"starts": 43, "forms": 30}, "r²SCAN": {"forms": 5}}, "forms": [{"form": "A", "As": {"height_A": 0.56, "neighbours_A": {"Mo": [2.51, 2.57, 2.57, 2.58, 2.58, 2.61, 2.67, 2.68, 2.8, 2.92]}, "next_atom_beyond_those_A": 3.93, "Voronoi_volume_A3": 13.8, "from_the_nearest_Mo_site_A": 0.77, "Bader_charge_e": -0.99}, "over_the_lowest_form_eV": {"r²SCAN": 0.0}}, {"form": "B", "As": {"height_A": 0.51, "neighbours_A": {"Mo": [2.54, 2.55, 2.56, 2.57, 2.59, 2.7, 2.72, 2.77, 2.86, 2.98]}, "next_atom_beyond_those_A": 3.86, "Voronoi_volume_A3": 14.6, "from_the_nearest_Mo_site_A": 0.45, "Bader_charge_e": -0.95}, "over_the_lowest_form_eV": {"r²SCAN": 0.01}}, {"form": "C", "As": {"height_A": 0.55, "neighbours_A": {"Mo": [2.51, 2.57, 2.57, 2.58, 2.58, 2.61, 2.66, 2.68, 2.8, 2.92]}, "next_atom_beyond_those_A": 3.93, "Voronoi_volume_A3": 13.9, "from_the_nearest_Mo_site_A": 1.08, "Bader_charge_e": -0.99}, "host_atoms_well_off_their_sites": 2, "over_the_lowest_form_eV": {"r²SCAN": 0.03}}], "lowest_form_over_the_lowest_state_of_As_here_eV": {"r²SCAN": 0.0, "PBEsol": 0.0, "RPBE": 0.0}}, {"defect": "As in place of Mo, with one Mo vacancy", "searched": {"PET-MAD": {"starts": 329, "forms": 406, "paths": 618}, "r²SCAN": {"forms": 47, "paths": 28, "further_tops_looked_at": 32}}, "forms": [{"form": "A", "As": {"height_A": 0.26, "neighbours_A": {"Mo": [2.59, 2.61, 2.64, 2.67, 2.75, 2.81, 2.93, 2.99, 3.17]}, "next_atom_beyond_those_A": 3.38, "Voronoi_volume_A3": 17.9, "from_the_nearest_Mo_site_A": 0.89, "Bader_charge_e": -0.81}, "emptiest_Mo_site_before_it_was_emptied": {"height_A": 0.29, "neighbours_A": {"Mo": [2.51, 2.57, 2.59, 2.64, 2.72, 2.76, 2.78, 2.94, 3.03]}, "next_atom_beyond_those_A": 3.26, "Voronoi_volume_A3": 15.8}, "nearest_atom_to_that_site_now_A": 1.77, "As_to_that_A": 1.77, "over_the_lowest_form_eV": {"r²SCAN": 0.0}}, {"form": "B", "As": {"height_A": 0.27, "neighbours_A": {"Mo": [2.59, 2.61, 2.64, 2.67, 2.76, 2.82, 2.93, 2.96, 3.18]}, "next_atom_beyond_those_A": 3.36, "Voronoi_volume_A3": 17.8, "from_the_nearest_Mo_site_A": 0.48, "Bader_charge_e": -0.82}, "emptiest_Mo_site_before_it_was_emptied": {"height_A": 0.29, "neighbours_A": {"Mo": [2.51, 2.57, 2.59, 2.64, 2.72, 2.76, 2.78, 2.94, 3.03]}, "next_atom_beyond_those_A": 3.26, "Voronoi_volume_A3": 15.8}, "nearest_atom_to_that_site_now_A": 1.47, "As_to_that_A": 4.67, "host_atoms_well_off_their_sites": 2, "over_the_lowest_form_eV": {"r²SCAN": 0.01}}, {"form": "C", "As": {"height_A": 0.27, "neighbours_A": {"Mo": [2.6, 2.61, 2.64, 2.67, 2.77, 2.8, 2.94, 3.0, 3.17]}, "next_atom_beyond_those_A": 3.39, "Voronoi_volume_A3": 17.9, "from_the_nearest_Mo_site_A": 0.2, "Bader_charge_e": -0.81}, "emptiest_Mo_site_before_it_was_emptied": {"height_A": 0.13, "neighbours_A": {"Mo": [2.51, 2.57, 2.58, 2.64, 2.73, 2.82, 2.86, 3.0, 3.04]}, "next_atom_beyond_those_A": 3.26, "Voronoi_volume_A3": 16.4}, "nearest_atom_to_that_site_now_A": 1.37, "As_to_that_A": 5.19, "host_atoms_well_off_their_sites": 2, "over_the_lowest_form_eV": {"r²SCAN": 0.04}}, {"form": "D", "As": {"height_A": 0.9, "neighbours_A": {"Mo": [2.53, 2.56, 2.56, 2.61, 2.7, 2.73, 2.75, 2.87, 3.2]}, "next_atom_beyond_those_A": 3.75, "Voronoi_volume_A3": 17.1, "from_the_nearest_Mo_site_A": 1.1, "Bader_charge_e": -0.9}, "emptiest_Mo_site_before_it_was_emptied": {"height_A": 2.45, "neighbours_A": {"Mo": [2.59, 2.64, 2.64, 2.72, 2.73, 2.76, 2.78, 2.8, 3.06, 3.08, 3.13, 3.13, 3.16]}, "next_atom_beyond_those_A": 4.29, "Voronoi_volume_A3": 15.4}, "nearest_atom_to_that_site_now_A": 2.12, "As_to_that_A": 2.12, "over_the_lowest_form_eV": {"r²SCAN": 0.76}}, {"form": "E", "As": {"height_A": 0.98, "neighbours_A": {"Mo": [2.54, 2.56, 2.59, 2.68, 2.7, 2.79, 2.79, 2.8, 3.05]}, "next_atom_beyond_those_A": 3.69, "Voronoi_volume_A3": 16.2, "from_the_nearest_Mo_site_A": 0.8, "Bader_charge_e": -0.94}, "emptiest_Mo_site_before_it_was_emptied": {"height_A": 1.05, "neighbours_A": {"Mo": [2.58, 2.65, 2.65, 2.66, 2.69, 2.72, 2.86, 2.94, 3.05, 3.11, 3.13, 3.18, 3.3]}, "next_atom_beyond_those_A": 4.13, "Voronoi_volume_A3": 15.7}, "nearest_atom_to_that_site_now_A": 1.9, "As_to_that_A": 2.48, "host_atoms_well_off_their_sites": 6, "over_the_lowest_form_eV": {"r²SCAN": 0.85}}, {"form": "F", "As": {"height_A": 0.4, "neighbours_A": {"Mo": [2.66, 2.69, 2.69, 2.73, 2.75, 2.76, 2.78]}, "next_atom_beyond_those_A": 3.38, "Voronoi_volume_A3": 19.1, "from_the_nearest_Mo_site_A": 1.41, "Bader_charge_e": -0.81}, "emptiest_Mo_site_before_it_was_emptied": {"height_A": 0.0, "neighbours_A": {"Mo": [2.51, 2.51, 2.59, 2.59, 2.83, 2.83, 2.86, 2.86]}, "next_atom_beyond_those_A": 3.3, "Voronoi_volume_A3": 16.4}, "nearest_atom_to_that_site_now_A": 1.46, "As_to_that_A": 1.61, "host_atoms_well_off_their_sites": 2, "over_the_lowest_form_eV": {"r²SCAN": 1.16}}, {"form": "G", "As": {"height_A": 1.1, "neighbours_A": {"Mo": [2.56, 2.56, 2.57, 2.58, 2.65, 2.69, 2.76, 2.8]}, "next_atom_beyond_those_A": 3.21, "Voronoi_volume_A3": 15.2, "from_the_nearest_Mo_site_A": 0.27, "Bader_charge_e": -0.99}, "emptiest_Mo_site_before_it_was_emptied": {"height_A": 1.01, "neighbours_A": {"Mo": [2.57, 2.58, 2.64, 2.65, 2.72, 2.75, 2.8, 3.01, 3.05, 3.17, 3.19]}, "next_atom_beyond_those_A": 3.34, "Voronoi_volume_A3": 16.0}, "nearest_atom_to_that_site_now_A": 2.41, "As_to_that_A": 3.16, "over_the_lowest_form_eV": {"r²SCAN": 1.28}}, {"form": "H", "As": {"height_A": 0.81, "neighbours_A": {"Mo": [2.52, 2.55, 2.6, 2.64, 2.7, 2.74, 2.84, 3.03, 3.05]}, "next_atom_beyond_those_A": 3.47, "Voronoi_volume_A3": 16.5, "from_the_nearest_Mo_site_A": 0.55, "Bader_charge_e": -0.91}, "emptiest_Mo_site_before_it_was_emptied": {"height_A": 1.03, "neighbours_A": {"Mo": [2.55, 2.63, 2.65, 2.65, 2.7, 2.73, 2.8, 3.05, 3.08, 3.13, 3.19, 3.26, 3.33]}, "next_atom_beyond_those_A": 4.12, "Voronoi_volume_A3": 15.8}, "nearest_atom_to_that_site_now_A": 2.23, "As_to_that_A": 2.33, "over_the_lowest_form_eV": {"r²SCAN": 1.52}}, {"form": "I", "As": {"height_A": 1.07, "neighbours_A": {"Mo": [2.55, 2.55, 2.7, 2.7, 2.73, 2.8, 2.86, 2.99, 3.08]}, "next_atom_beyond_those_A": 3.63, "Voronoi_volume_A3": 18.9, "from_the_nearest_Mo_site_A": 0.88, "Bader_charge_e": -0.84}, "emptiest_Mo_site_before_it_was_emptied": {"height_A": 1.43, "neighbours_A": {"Mo": [2.7, 2.75, 2.79, 2.8, 2.81, 2.86, 2.89, 3.09, 3.17, 3.27, 3.3, 3.3, 3.32, 3.32, 3.39]}, "next_atom_beyond_those_A": 4.27, "Voronoi_volume_A3": 17.8}, "nearest_atom_to_that_site_now_A": 1.93, "As_to_that_A": 1.93, "host_atoms_well_off_their_sites": 1, "over_the_lowest_form_eV": {"r²SCAN": 1.86}}], "lowest_form_over_the_lowest_state_of_As_here_eV": {"r²SCAN": 0.86, "PBEsol": 0.87, "RPBE": 0.75}, "main_hops": [{"hop": 1, "between_forms": ["one that isn't listed", "one that isn't listed"], "atoms_that_move_A": [["As", 2.17], ["Mo", 1.67], ["Mo", 1.67], ["Mo", 1.18], ["Mo", 1.18], ["Mo", 1.07], ["Mo", 1.04], ["Mo", 1.03]], "As_at_the_top": {"height_A": 0.01, "neighbours_A": {"Mo": [2.57, 2.58, 2.66, 2.67, 2.73, 2.74]}, "next_atom_beyond_those_A": 3.14, "Voronoi_volume_A3": 18.7, "Bader_charge_e": -0.78}, "top_over_the_lowest_form_eV": {"r²SCAN": 1.59}}, {"hop": 2, "between_forms": ["one that isn't listed", "one that isn't listed"], "atoms_that_move_A": [["As", 1.93], ["Mo", 0.99]], "As_at_the_top": {"height_A": 0.0, "neighbours_A": {"Mo": [2.5, 2.5, 2.52, 2.57, 2.58]}, "next_atom_beyond_those_A": 3.11, "Voronoi_volume_A3": 17.6, "Bader_charge_e": -0.89}, "top_over_the_lowest_form_eV": {"r²SCAN": 1.59}}, {"hop": 3, "between_forms": ["one that isn't listed", "one that isn't listed"], "atoms_that_move_A": [["Mo", 1.17], ["Mo", 1.08], ["Mo", 0.97], ["Mo", 0.91], ["Mo", 0.9], ["Mo", 0.88]], "Mo_at_the_top": {"height_A": 0.14, "neighbours_A": {"Mo": [2.51, 2.57, 2.57, 2.62, 2.75, 2.77, 2.84, 2.99, 3.04]}, "next_atom_beyond_those_A": 3.27, "Voronoi_volume_A3": 16.2, "Bader_charge_e": -0.03}, "top_over_the_lowest_form_eV": {"r²SCAN": 1.59}}, {"hop": 4, "between_forms": ["E", "H"], "atoms_that_move_A": [["As", 2.06], ["Mo", 1.33], ["Mo", 1.22], ["Mo", 1.14], ["Mo", 1.03], ["Mo", 1.0], ["Mo", 0.97]], "As_at_the_top": {"height_A": 0.01, "neighbours_A": {"Mo": [2.5, 2.5, 2.52, 2.57, 2.57]}, "next_atom_beyond_those_A": 3.12, "Voronoi_volume_A3": 17.6, "Bader_charge_e": -0.88}, "top_over_its_two_ends_eV": {"r²SCAN": [0.75, 0.08]}, "top_over_the_lowest_form_eV": {"r²SCAN": 1.6}}, {"hop": 5, "between_forms": ["D", "F"], "atoms_that_move_A": [["Mo", 2.71], ["As", 1.91]], "As_at_the_top": {"height_A": 0.05, "neighbours_A": {"Mo": [2.44, 2.51, 2.55, 2.57, 2.64, 2.7, 2.78]}, "next_atom_beyond_those_A": 3.35, "Voronoi_volume_A3": 16.5, "Bader_charge_e": -0.95}, "top_over_its_two_ends_eV": {"r²SCAN": [1.78, 1.38]}, "top_over_the_lowest_form_eV": {"r²SCAN": 2.54}}, {"hop": 6, "between_forms": ["G", "I"], "atoms_that_move_A": [["Mo", 2.89]], "Mo_at_the_top": {"height_A": 1.08, "neighbours_A": {"Mo": [2.48, 2.59, 2.7, 2.74, 2.78, 2.9, 3.01, 3.05], "As": [2.63]}, "next_atom_beyond_those_A": 3.47, "Voronoi_volume_A3": 17.9, "Bader_charge_e": 0.09}, "top_over_its_two_ends_eV": {"r²SCAN": [1.29, 0.7]}, "top_over_the_lowest_form_eV": {"r²SCAN": 2.56}}], "lowest_route_along_[001]": {"highest_hop": 4, "migration_barrier_eV": {"r²SCAN": 1.6, "PBEsol": 1.59, "RPBE": 1.51}}, "lowest_route_along_[1-20]": {"hops_in_a_repeat": 15, "repeat_A": {"[001]": 0.0, "[1-20]": 7.04}, "highest_hop": 6, "migration_barrier_eV": {"r²SCAN": 2.56, "PBEsol": 2.61, "RPBE": 2.42}}}, {"defect": "As as an interstitial, or on a site beside an interstitial Mo atom", "searched": {"PET-MAD": {"starts": 344, "forms": 160, "paths": 1352}, "r²SCAN": {"forms": 28, "paths": 26, "further_tops_looked_at": 48}}, "forms": [{"form": "A", "As": {"height_A": 0.55, "neighbours_A": {"Mo": [2.47, 2.5, 2.55, 2.56, 2.63, 2.64, 2.64, 2.65, 2.87, 3.02]}, "next_atom_beyond_those_A": 3.62, "Voronoi_volume_A3": 13.9, "from_the_nearest_Mo_site_A": 0.71, "Bader_charge_e": -0.98}, "Mo_atom_farthest_off_a_site": {"height_A": 0.07, "neighbours_A": {"Mo": [2.28, 2.55, 2.56, 2.75], "As": [2.47]}, "next_atom_beyond_those_A": 3.04, "Voronoi_volume_A3": 15.8, "from_the_nearest_Mo_site_A": 1.6}, "As_to_that_A": 2.47, "host_atoms_well_off_their_sites": 1, "over_the_lowest_form_eV": {"r²SCAN": 0.0}}, {"form": "B", "As": {"height_A": 0.55, "neighbours_A": {"Mo": [2.47, 2.5, 2.54, 2.56, 2.63, 2.64, 2.65, 2.65, 2.86, 3.03]}, "next_atom_beyond_those_A": 3.62, "Voronoi_volume_A3": 13.9, "from_the_nearest_Mo_site_A": 0.89, "Bader_charge_e": -0.98}, "Mo_atom_farthest_off_a_site": {"height_A": 0.07, "neighbours_A": {"Mo": [2.28, 2.55, 2.57, 2.76], "As": [2.47]}, "next_atom_beyond_those_A": 3.03, "Voronoi_volume_A3": 15.8, "from_the_nearest_Mo_site_A": 1.56}, "As_to_that_A": 2.47, "host_atoms_well_off_their_sites": 1, "over_the_lowest_form_eV": {"r²SCAN": 0.04}}, {"form": "C", "As": {"height_A": 0.55, "neighbours_A": {"Mo": [2.46, 2.5, 2.54, 2.57, 2.62, 2.64, 2.67, 2.67, 2.86, 3.02]}, "next_atom_beyond_those_A": 3.63, "Voronoi_volume_A3": 13.9, "from_the_nearest_Mo_site_A": 1.18, "Bader_charge_e": -0.98}, "Mo_atom_farthest_off_a_site": {"height_A": 0.06, "neighbours_A": {"Mo": [2.28, 2.55, 2.57, 2.76], "As": [2.46]}, "next_atom_beyond_those_A": 3.02, "Voronoi_volume_A3": 15.8, "from_the_nearest_Mo_site_A": 1.52}, "As_to_that_A": 2.46, "host_atoms_well_off_their_sites": 2, "over_the_lowest_form_eV": {"r²SCAN": 0.08}}, {"form": "D", "As": {"height_A": 0.0, "neighbours_A": {"Mo": [2.33, 2.33, 2.51, 2.52, 2.74, 2.75, 2.85, 2.87]}, "next_atom_beyond_those_A": 3.03, "Voronoi_volume_A3": 14.1, "from_the_nearest_Mo_site_A": 1.72, "Bader_charge_e": -0.94}, "over_the_lowest_form_eV": {"r²SCAN": 0.17}}, {"form": "E", "As": {"height_A": 0.0, "neighbours_A": {"Mo": [2.33, 2.34, 2.51, 2.52, 2.74, 2.75, 2.85, 2.86]}, "next_atom_beyond_those_A": 3.04, "Voronoi_volume_A3": 14.1, "from_the_nearest_Mo_site_A": 1.71, "Bader_charge_e": -0.94}, "over_the_lowest_form_eV": {"r²SCAN": 0.18}}, {"form": "F", "As": {"height_A": 0.06, "neighbours_A": {"Mo": [2.5, 2.52, 2.52, 2.58, 2.64, 2.68, 2.85, 3.14]}, "next_atom_beyond_those_A": 3.17, "Voronoi_volume_A3": 16.2, "from_the_nearest_Mo_site_A": 0.97, "Bader_charge_e": -0.85}, "Mo_atom_farthest_off_a_site": {"height_A": 0.05, "neighbours_A": {"Mo": [2.31, 2.37]}, "next_atom_beyond_those_A": 2.67, "Voronoi_volume_A3": 15.0, "from_the_nearest_Mo_site_A": 1.71}, "As_to_that_A": 2.85, "host_atoms_well_off_their_sites": 1, "over_the_lowest_form_eV": {"r²SCAN": 0.63}}, {"form": "G", "As": {"height_A": 1.23, "neighbours_A": {"Mo": [2.51, 2.57, 2.57, 2.65, 2.68, 2.69, 2.69, 2.76, 2.78]}, "next_atom_beyond_those_A": 3.31, "Voronoi_volume_A3": 14.9, "from_the_nearest_Mo_site_A": 0.47, "Bader_charge_e": -0.92}, "Mo_atom_farthest_off_a_site": {"height_A": 0.04, "neighbours_A": {"Mo": [2.31, 2.59, 2.6, 2.6, 2.67], "As": [2.65]}, "next_atom_beyond_those_A": 3.06, "Voronoi_volume_A3": 15.7, "from_the_nearest_Mo_site_A": 1.56}, "As_to_that_A": 2.65, "host_atoms_well_off_their_sites": 6, "over_the_lowest_form_eV": {"r²SCAN": 1.24}}, {"form": "H", "As": {"height_A": 0.97, "neighbours_A": {"Mo": [2.45, 2.47, 2.53, 2.65, 2.7, 2.91, 2.92, 2.94, 3.07]}, "next_atom_beyond_those_A": 3.09, "Voronoi_volume_A3": 15.4, "from_the_nearest_Mo_site_A": 0.57, "Bader_charge_e": -0.81}, "Mo_atom_farthest_off_a_site": {"height_A": 0.01, "neighbours_A": {"Mo": [2.35, 2.57, 2.58, 2.58, 2.7, 2.78, 2.99], "As": [2.94]}, "next_atom_beyond_those_A": 3.17, "Voronoi_volume_A3": 15.8, "from_the_nearest_Mo_site_A": 1.71}, "As_to_that_A": 2.94, "host_atoms_well_off_their_sites": 2, "over_the_lowest_form_eV": {"r²SCAN": 1.73}}, {"form": "I", "As": {"height_A": 1.15, "neighbours_A": {"Mo": [2.57, 2.63, 2.64, 2.65, 2.67, 2.72, 2.79, 2.82, 2.98, 3.08, 3.17]}, "next_atom_beyond_those_A": 3.47, "Voronoi_volume_A3": 15.6, "from_the_nearest_Mo_site_A": 0.22, "Bader_charge_e": -0.88}, "Mo_atom_farthest_off_a_site": {"height_A": 0.02, "neighbours_A": {"Mo": [2.32, 2.47, 2.5, 2.65, 2.71, 2.93, 2.98]}, "next_atom_beyond_those_A": 3.06, "Voronoi_volume_A3": 15.8, "from_the_nearest_Mo_site_A": 1.7}, "As_to_that_A": 3.68, "host_atoms_well_off_their_sites": 2, "over_the_lowest_form_eV": {"r²SCAN": 1.81}}], "lowest_form_over_the_lowest_state_of_As_here_eV": {"r²SCAN": 1.59, "PBEsol": 1.67, "RPBE": 1.55}, "main_hops": [{"hop": 1, "between_forms": ["D", "F"], "atoms_that_move_A": [["Mo", 2.29], ["Mo", 1.95], ["As", 1.65]], "As_at_the_top": {"height_A": 0.03, "neighbours_A": {"Mo": [2.38, 2.4, 2.53, 2.6, 2.69, 2.81, 2.83, 2.83, 2.96]}, "next_atom_beyond_those_A": 3.19, "Voronoi_volume_A3": 14.7, "Bader_charge_e": -0.94}, "top_over_its_two_ends_eV": {"r²SCAN": [1.01, 0.56]}, "top_over_the_lowest_form_eV": {"r²SCAN": 1.19}}, {"hop": 2, "between_forms": ["one that isn't listed", "F"], "atoms_that_move_A": [["Mo", 1.89], ["Mo", 1.66], ["As", 0.98], ["Mo", 0.83]], "As_at_the_top": {"height_A": 0.03, "neighbours_A": {"Mo": [2.38, 2.4, 2.53, 2.6, 2.68, 2.81, 2.82, 2.83, 2.96]}, "next_atom_beyond_those_A": 3.19, "Voronoi_volume_A3": 14.7, "Bader_charge_e": -0.94}, "top_over_the_lowest_form_eV": {"r²SCAN": 1.19}}, {"hop": 3, "between_forms": ["H", "E"], "atoms_that_move_A": [["As", 2.53], ["Mo", 2.07], ["Mo", 2.01], ["Mo", 1.19], ["Mo", 0.93], ["Mo", 0.92], ["Mo", 0.8]], "As_at_the_top": {"height_A": 0.39, "neighbours_A": {"Mo": [2.4, 2.48, 2.48, 2.51, 2.52, 2.53, 2.68]}, "next_atom_beyond_those_A": 3.31, "Voronoi_volume_A3": 14.8, "Bader_charge_e": -0.88}, "top_over_its_two_ends_eV": {"r²SCAN": [0.19, 1.75]}, "top_over_the_lowest_form_eV": {"r²SCAN": 1.92}}, {"hop": 4, "between_forms": ["G", "I"], "atoms_that_move_A": [["Mo", 1.77], ["Mo", 1.16], ["Mo", 1.03], ["Mo", 0.86]], "Mo_at_the_top": {"height_A": 0.08, "neighbours_A": {"Mo": [2.32, 2.34]}, "next_atom_beyond_those_A": 2.62, "Voronoi_volume_A3": 15.3, "Bader_charge_e": -0.11}, "top_over_its_two_ends_eV": {"r²SCAN": [0.68, 0.12]}, "top_over_the_lowest_form_eV": {"r²SCAN": 1.93}}], "lowest_route_along_[001]": {"hops_in_a_repeat": 9, "repeat_A": {"[001]": 12.6, "[1-20]": 0.0}, "highest_hop": 2, "migration_barrier_eV": {"r²SCAN": 1.19, "PBEsol": 1.23, "RPBE": 1.08}}, "lowest_route_along_[1-20]": {"hops_in_a_repeat": 13, "repeat_A": {"[001]": 0.0, "[1-20]": 7.04}, "highest_hop": 4, "migration_barrier_eV": {"r²SCAN": 1.93, "PBEsol": 1.85, "RPBE": 1.78}}}], "result": {"in the perfect crystal": {"carried_in_r²SCAN_by": "As in place of Mo, with one Mo vacancy", "activation_energy_eV": {"r²SCAN": 4.08, "PBEsol": 3.93, "RPBE": 3.65}}, "along [001]": {"carried_in_r²SCAN_by": "As in place of Mo, with one Mo vacancy", "activation_energy_eV": {"r²SCAN": 2.46, "PBEsol": 2.46, "RPBE": 2.26}}, "along [1-20]": {"carried_in_r²SCAN_by": "As in place of Mo, with one Mo vacancy", "activation_energy_eV": {"r²SCAN": 3.42, "PBEsol": 3.48, "RPBE": 3.18}}, "segregation_energy_eV_negative_if_bound": {"r²SCAN": -1.62, "PBEsol": -1.48, "RPBE": -1.51}, "easiest_top_over_the_lowest_state_in_the_perfect_crystal_eV": {"r²SCAN": 0.83, "PBEsol": 0.98, "RPBE": 0.76}, "easiest_direction_less_the_perfect_crystal_eV": {"r²SCAN": -1.62, "PBEsol": -1.47, "RPBE": -1.39}, "agreement": "The methods agree on the sign. In r²SCAN, PBEsol and RPBE the activation energy is lower along the boundary. They span 0.23 eV, or 14% of the largest.", "with_the_segregation_energy_counted": {"about": "That difference plus the segregation energy is the change in the activation energy of the flux of As, while it's dilute and in equilibrium with the perfect crystal. A strongly bound one soon fills its sites, and then gains less.", "easiest_direction_less_the_perfect_crystal_eV": {"r²SCAN": -3.24, "PBEsol": -2.95, "RPBE": -2.9}, "agreement": "The methods agree on the sign. In r²SCAN, PBEsol and RPBE that flux has a lower activation energy along the boundary. They span 0.34 eV, or 10% of the largest."}, "log10_rates": {"about": "The common logarithm of (kT/h) exp(−E/kT), per second, with that activation energy as E. The prefactor is assumed, and entropies and correlation are left out, so it may be off by a few powers of ten.", "at_100_C": {"easiest direction": {"r²SCAN": -20.3, "PBEsol": -20.3, "RPBE": -17.6, "spread": 2.7}, "perfect crystal": {"r²SCAN": -42.2, "PBEsol": -40.2, "RPBE": -36.4, "spread": 5.8}}, "at_400_C": {"easiest direction": {"r²SCAN": -5.3, "PBEsol": -5.3, "RPBE": -3.8, "spread": 1.5}, "perfect crystal": {"r²SCAN": -17.4, "PBEsol": -16.3, "RPBE": -14.2, "spread": 3.2}}}}, "structures": {"of": "As in place of Mo, with one Mo vacancy, at the boundary, relaxed in r²SCAN", "cell_A": [[12.6031, 0.0, 0.0], [0.0, 7.0453, 0.0], [0.0, 0.0, 26.1918]], "boundary_at_z_A": 13.1, "symbols": "Mo Mo Mo Mo Mo Mo Mo Mo Mo Mo Mo Mo Mo Mo Mo Mo Mo Mo Mo Mo Mo Mo Mo Mo Mo Mo Mo Mo Mo Mo Mo Mo Mo Mo Mo Mo Mo Mo Mo Mo Mo Mo Mo Mo Mo Mo Mo Mo Mo Mo Mo Mo Mo Mo Mo Mo Mo Mo Mo Mo Mo Mo Mo Mo Mo Mo Mo Mo Mo Mo Mo Mo Mo Mo Mo Mo Mo Mo Mo Mo Mo Mo Mo Mo Mo Mo Mo Mo Mo Mo Mo Mo Mo Mo Mo Mo Mo Mo Mo Mo Mo Mo Mo Mo Mo Mo Mo Mo Mo Mo Mo Mo Mo Mo Mo Mo Mo Mo Mo Mo Mo Mo Mo Mo Mo Mo Mo Mo Mo Mo Mo Mo Mo Mo Mo Mo Mo Mo Mo Mo Mo Mo Mo Mo As", "lowest_form_A": [[9.45, 1.68, 0.0], [4.4, 1.76, 0.13], [6.96, 1.77, 0.29], [11.81, 4.15, 1.01], [2.4, 4.18, 1.03], [8.64, 4.18, 1.04], [5.54, 4.22, 1.05], [0.78, 6.44, 1.41], [10.29, 6.4, 1.43], [3.93, 6.38, 1.48], [7.13, 6.35, 1.51], [11.78, 6.35, 24.68], [2.38, 6.38, 24.72], [8.61, 6.4, 24.76], [5.52, 6.44, 24.79], [0.76, 4.22, 25.15], [10.26, 4.18, 25.15], [3.9, 4.18, 25.16], [7.09, 4.15, 25.18], [11.94, 1.77, 25.9], [1.9, 1.76, 26.06], [11.84, 1.41, 2.29], [2.44, 1.39, 2.38], [8.68, 1.38, 2.46], [5.54, 1.37, 2.49], [0.83, 3.51, 3.04], [10.26, 3.51, 3.05], [3.99, 3.52, 3.08], [7.11, 3.51, 3.1], [11.86, 5.64, 3.69], [2.4, 5.64, 3.72], [8.71, 5.63, 3.74], [5.55, 5.63, 3.76], [0.83, 0.66, 4.42], [10.3, 0.66, 4.44], [3.97, 0.66, 4.47], [7.14, 0.66, 4.48], [11.86, 2.79, 5.14], [2.41, 2.8, 5.17], [8.72, 2.8, 5.19], [5.56, 2.8, 5.21], [0.84, 4.89, 5.85], [10.3, 4.89, 5.86], [3.99, 4.9, 5.88], [7.14, 4.9, 5.88], [11.88, 7.0, 6.55], [2.41, -0.05, 6.58], [8.73, 7.0, 6.59], [5.57, -0.04, 6.61], [0.85, 2.04, 7.27], [10.3, 2.05, 7.28], [4.0, 2.05, 7.29], [7.15, 2.05, 7.29], [11.89, 4.15, 7.95], [2.43, 4.16, 7.97], [8.74, 4.16, 7.98], [5.59, 4.17, 8.0], [0.88, 6.28, 8.71], [10.32, 6.29, 8.7], [4.01, 6.29, 8.73], [7.17, 6.3, 8.72], [11.89, 1.3, 9.41], [2.43, 1.3, 9.43], [8.74, 1.31, 9.44], [5.58, 1.32, 9.46], [0.86, 3.44, 10.03], [10.33, 3.44, 10.05], [4.0, 3.47, 10.05], [7.17, 3.45, 10.05], [11.93, 5.58, 10.75], [2.46, 5.58, 10.81], [8.83, 5.58, 10.8], [5.69, 5.6, 10.83], [0.82, 0.6, 11.72], [10.26, 0.6, 11.71], [4.02, 0.65, 11.67], [7.13, 0.6, 11.74], [11.86, 2.77, 12.06], [2.38, 2.79, 12.04], [8.7, 2.86, 12.07], [5.54, 2.87, 12.06], [11.25, 5.2, 13.14], [8.34, 5.29, 13.25], [5.33, 5.28, 13.31], [0.73, 3.0, 14.09], [10.15, 2.9, 14.12], [3.89, 2.9, 14.13], [7.02, 2.9, 14.12], [11.77, 0.73, 14.53], [2.31, 0.75, 14.55], [8.61, 0.74, 14.56], [5.46, 0.76, 14.57], [0.67, 5.72, 15.27], [10.12, 5.72, 15.4], [3.84, 5.71, 15.45], [6.96, 5.72, 15.44], [11.73, 3.6, 16.1], [2.29, 3.57, 16.13], [8.57, 3.6, 16.13], [5.44, 3.58, 16.16], [0.72, 1.43, 16.72], [10.17, 1.45, 16.78], [3.87, 1.42, 16.79], [7.02, 1.45, 16.8], [11.75, 6.41, 17.47], [2.29, 6.4, 17.47], [8.6, 6.4, 17.49], [5.46, 6.4, 17.52], [0.71, 4.28, 18.18], [10.17, 4.28, 18.2], [3.87, 4.27, 18.23], [7.02, 4.27, 18.24], [11.75, 2.16, 18.89], [2.3, 2.15, 18.89], [8.6, 2.16, 18.92], [5.45, 2.15, 18.93], [0.73, 0.05, 19.58], [10.18, 7.09, 19.6], [3.88, 0.04, 19.63], [7.03, 7.09, 19.65], [11.76, 4.99, 20.31], [2.31, 4.98, 20.32], [8.61, 4.98, 20.34], [5.46, 4.98, 20.35], [0.74, 2.88, 20.97], [10.19, 2.87, 21.0], [3.89, 2.87, 21.03], [7.04, 2.87, 21.06], [11.77, 0.73, 21.71], [2.33, 0.73, 21.73], [8.61, 0.72, 21.75], [5.47, 0.72, 21.77], [0.75, 5.68, 22.44], [10.2, 5.68, 22.45], [3.9, 5.69, 22.48], [7.04, 5.69, 22.51], [11.8, 3.55, 23.09], [2.31, 3.56, 23.11], [8.64, 3.55, 23.13], [5.47, 3.55, 23.14], [0.75, 1.41, 23.7], [10.22, 1.42, 23.73], [3.85, 1.42, 23.81], [7.06, 1.44, 23.91], [2.34, 5.12, 13.36]], "top_of_the_easiest_route_A": [[9.45, 1.68, 0.0], [4.4, 1.76, 0.13], [6.96, 1.77, 0.29], [11.81, 4.15, 1.01], [2.4, 4.18, 1.03], [8.64, 4.18, 1.04], [5.54, 4.22, 1.05], [0.78, 6.44, 1.41], [10.29, 6.4, 1.43], [3.93, 6.38, 1.48], [7.13, 6.35, 1.51], [11.78, 6.35, 24.68], [2.38, 6.38, 24.72], [8.61, 6.4, 24.76], [5.52, 6.44, 24.79], [0.76, 4.22, 25.15], [10.26, 4.18, 25.15], [3.9, 4.18, 25.16], [7.09, 4.15, 25.18], [11.94, 1.77, 25.9], [1.9, 1.76, 26.06], [11.82, 1.42, 2.29], [2.43, 1.41, 2.38], [8.66, 1.4, 2.46], [5.53, 1.39, 2.5], [0.81, 3.53, 3.04], [10.24, 3.53, 3.05], [3.97, 3.54, 3.08], [7.09, 3.53, 3.1], [11.83, 5.67, 3.68], [2.37, 5.66, 3.72], [8.68, 5.65, 3.74], [5.52, 5.65, 3.76], [0.79, 0.7, 4.42], [10.26, 0.69, 4.44], [3.94, 0.7, 4.46], [7.1, 0.69, 4.48], [11.82, 2.84, 5.13], [2.37, 2.83, 5.16], [8.67, 2.83, 5.19], [5.52, 2.83, 5.22], [0.8, 4.94, 5.83], [10.24, 4.94, 5.84], [3.94, 4.94, 5.86], [7.1, 4.93, 5.88], [11.82, 7.05, 6.53], [2.37, 0.01, 6.56], [8.66, 7.05, 6.59], [5.51, -0.0, 6.62], [0.78, 2.11, 7.26], [10.24, 2.11, 7.28], [3.94, 2.11, 7.3], [7.09, 2.1, 7.31], [11.8, 4.21, 7.94], [2.36, 4.22, 7.95], [8.66, 4.21, 7.99], [5.53, 4.2, 8.03], [0.78, 6.36, 8.65], [10.22, 6.36, 8.66], [3.94, 6.34, 8.7], [7.08, 6.33, 8.7], [11.81, 1.41, 9.38], [2.37, 1.39, 9.41], [8.66, 1.41, 9.44], [5.51, 1.38, 9.5], [0.77, 3.52, 10.02], [10.2, 3.53, 10.1], [3.94, 3.51, 10.11], [7.12, 3.48, 10.14], [11.79, 5.68, 10.62], [2.3, 5.65, 10.72], [8.67, 5.66, 10.73], [5.51, 5.58, 10.82], [0.81, 0.68, 11.63], [10.19, 0.8, 11.62], [3.96, 0.63, 11.7], [7.01, 0.47, 11.64], [11.83, 2.86, 12.04], [2.34, 2.87, 12.07], [5.54, 2.95, 12.22], [0.34, 5.31, 12.97], [10.36, 5.42, 12.83], [2.85, 5.31, 13.19], [5.42, 5.42, 13.38], [0.81, 2.87, 14.12], [10.2, 2.94, 13.97], [3.93, 2.86, 14.15], [7.89, 4.83, 13.1], [11.79, 0.63, 14.48], [2.34, 0.67, 14.55], [8.74, 0.48, 14.56], [5.57, 0.8, 14.58], [0.85, 5.65, 15.46], [10.24, 5.58, 15.38], [3.97, 5.68, 15.56], [7.09, 5.66, 15.48], [11.81, 3.5, 16.08], [2.38, 3.52, 16.15], [8.62, 3.47, 16.07], [5.55, 3.53, 16.1], [0.78, 1.39, 16.77], [10.24, 1.38, 16.7], [3.95, 1.41, 16.81], [7.09, 1.41, 16.77], [11.81, 6.34, 17.48], [2.37, 6.36, 17.52], [8.67, 6.32, 17.51], [5.53, 6.36, 17.54], [0.79, 4.22, 18.22], [10.22, 4.19, 18.17], [3.96, 4.21, 18.24], [7.1, 4.21, 18.23], [11.81, 2.11, 18.88], [2.37, 2.11, 18.92], [8.66, 2.1, 18.9], [5.52, 2.11, 18.92], [0.78, 0.01, 19.6], [10.23, 7.04, 19.58], [3.94, 0.0, 19.64], [7.09, 7.05, 19.64], [11.81, 4.94, 20.31], [2.36, 4.94, 20.34], [8.66, 4.93, 20.33], [5.52, 4.93, 20.36], [0.78, 2.83, 20.99], [10.23, 2.83, 20.98], [3.93, 2.84, 21.04], [7.08, 2.83, 21.06], [11.8, 0.69, 21.71], [2.36, 0.69, 21.74], [8.65, 0.69, 21.74], [5.51, 0.7, 21.77], [0.78, 5.65, 22.44], [10.23, 5.66, 22.44], [3.93, 5.66, 22.48], [7.08, 5.67, 22.51], [11.81, 3.53, 23.1], [2.33, 3.53, 23.12], [8.67, 3.53, 23.13], [5.5, 3.53, 23.15], [0.77, 1.39, 23.7], [10.24, 1.4, 23.73], [3.88, 1.41, 23.81], [7.09, 1.42, 23.9], [7.87, 2.31, 13.11]]}, "notes_on_the_results": {"doubts": ["For As in place of Mo, with one Mo vacancy, at the boundary: its highest hop along [001] moves 7 atoms at once, by 8.8 Å in all, in a cell only 7.0 Å wide, so its barrier may depend on that width.", "For As as an interstitial, or on a site beside an interstitial Mo atom, at the boundary: at its highest point along [001] the two sides have sheared by 0.5 Å, which one defect couldn't do to a wide boundary, so that barrier may depend on the cell's width.", "For As as an interstitial, or on a site beside an interstitial Mo atom, at the boundary: its highest hop along [001] moves 4 atoms at once, by 5.4 Å in all, in a cell only 7.0 Å wide, so its barrier may depend on that width."]}, "run_times": ["search for forms and paths on the learned potential PET-MAD, 27 runs (127 to 147 atoms): 1 to 2,952 s each on 8 vCPUs (AMD EPYC 9755).", "search for forms and paths on the learned potential PET-MAD, 2 runs (145 to 147 atoms): 8,072 to 10,553 s each on 16 vCPUs (AMD EPYC 9755).", "force constants on the learned potential PET-MAD, from which DFT's optimiser starts, 36 runs (145 to 147 atoms): 49 to 454 s each on 8 vCPUs (AMD EPYC 9755).", "r²SCAN relaxations of forms, paths and saddles in the DFT code, 38 runs (145 to 147 atoms): 13 to 230 s each on one H100.", "r²SCAN single point, with a search for lower electronic states, in the DFT code, 36 runs (127 to 147 atoms): 34 to 61 s each on one H100.", "PBEsol stresses of the perfect crystal, for its lattice, in the DFT code (1 atoms): 5 s on 16 vCPUs (AMD EPYC).", "PBEsol single point, with a search for lower electronic states, in the DFT code, 17 runs (127 to 147 atoms): 22 to 30 s each on one H100.", "RPBE stresses of the perfect crystal, for its lattice, in the DFT code (1 atoms): 4 s on 16 vCPUs (AMD EPYC).", "RPBE single point, with a search for lower electronic states, in the DFT code, 17 runs (127 to 147 atoms): 16 to 23 s each on one H100.", "r²SCAN single point, with a search for lower electronic states, in the DFT code (146 atoms): 46 s on one H200.", "PBEsol single point, with a search for lower electronic states, in the DFT code (146 atoms): 21 s on one H200.", "RPBE single point, with a search for lower electronic states, in the DFT code (146 atoms): 22 s on one H200.", "r²SCAN relaxations of forms, paths and saddles in the DFT code, 5 runs (127 to 128 atoms): 483 to 1,079 s each on 8 vCPUs (AMD EPYC 9755).", "r²SCAN single point, with a search for lower electronic states, in the DFT code (128 atoms): 265 s on 16 vCPUs (AMD EPYC).", "PBEsol single point, with a search for lower electronic states, in the DFT code (128 atoms): 143 s on 16 vCPUs (AMD EPYC).", "RPBE single point, with a search for lower electronic states, in the DFT code (128 atoms): 108 s on 16 vCPUs (AMD EPYC)."]}